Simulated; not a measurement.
{"formula": "LuV0.375Ni0.625O3", "space_group": "Pnma", "property": "random alloy", "of": {"alloy": "LuV1-xNixO3", "x": 0.625}, "method": {"name": "r²SCAN+U (U = 2.4 eV on Ni and 1 eV on V) on a special quasirandom cell of 80 atoms, at 0 K and without the entropy of mixing; the gap is HSE06's without spin–orbit coupling, from that cell's highest filled level to its lowest empty one", "program": "The DFT code, and icet 4.0 for the arrangement", "known_error": "In our tests on 44 magnetic insulators of 3d metals, HSE06 missed the measured gap, mostly an edge of absorption, by 0.7 eV on average, and was usually too wide."}, "notes": ["The gap is that of one small arrangement, whose outermost levels may lie on a few atoms, so it can differ in a larger cell.", "HSE06 can hold up the moments of an open d shell, and open a false gap in a compound that is really a metal, or make a real gap far too wide.", "r²SCAN+U can choose the wrong magnetic order for an end member, or give one to a crystal that really has none.", "The distances are means over each shared site's 6 nearest atoms.", "The formation energy is relative to hcp Lu (ferromagnetic in r²SCAN, unlike the real metal; the moments lower that metal by about 25 meV per Lu atom), Ni's fitted energy, V's fitted energy and O₂'s fitted energy."], "caution": "Some of these results are doubtful; see the notes after them.", "structure": {"cell": {"a": 5.554, "b": 7.498, "c": 5.159}, "sites": [["Lu", "4c", 0.0782, 0.25, 0.4779], [{"V": 0.375, "Ni": 0.625}, "4a", 0, 0, 0], ["O", "4c", 0.4547, 0.25, 0.6224], ["O", "8d", 0.1918, 0.5612, 0.6854]], "relaxed_in": "r²SCAN+U", "starting_structure": "one between the relaxed LuVO3 and LuNiO3, both begun in the structure of LuVO3, which is a calculated one from the Materials Project"}, "values": {"band_gap_eV": 1.32, "mixing_energy_meV_per_atom": -94.0, "interaction_parameter_eV_per_shared_site": -2.006, "formation_energy_eV_per_atom": -2.863, "net_spin_moment_μB_per_atom": 0.27, "mean_sizes_of_spin_moments_in_atomic_spheres_μB": {"Ni": 1.65, "V": 0.37}, "density_g_per_cm3": 8.62, "volume_Å3_per_atom": 10.74, "volume_above_vegards_law_percent": 2.0, "mean_nearest_neighbour_distances_Å": {"V–O": 1.91, "Ni–O": 2.06}}, "ground_state": {"method": "r²SCAN+U", "program": "dft", "energy_above_hull_meV_per_atom": 78}, "notes_on_the_results": {"notes": ["Among measured and predicted phases the hull is of LuVO4 (I4_1/amd), Lu2O3 (Ia-3), NiO (Fm-3m) and Ni, and lies 172 meV per atom below the end members in this structure, from which the mixing energy is taken.", "The cell's spins were started in the ferromagnetic order that was found for LuNiO3, but any on V as they lie in LuVO3, with its ions' orbitals filled as in the end members. No other start was tried, so a lower state may exist, and a real alloy's spins may be disordered. The mixing energy is taken from each end member's own lowest state, which for LuVO3 is ferromagnetic.", "The structure is the supercell's average, in LuVO3's symmetry, and the atoms lie up to 0.21 Å from its sites. A learned potential took the relaxation's first steps, and DFT finished it.", "The lowest calculated mixture of competing phases rests on the fitted energy of Ni, with which that metal's compounds are usually off by 0.1 eV for each of its atoms, and seldom by over 0.3. Alloys and other metal-rich compounds of Ni are left out in r²SCAN+U, and one of them might lower the mixture."]}, "run_times": {"this_property": ["r²SCAN+U single point, 14 runs (20 atoms): from 8 s (24 k-points, spin-polarised, light settings) to 52 s (180 k-points, spin-polarised) on 4 vCPUs, summing to 6.1 min.", "r²SCAN+U single point, 17 runs (spin-polarised): from 15 s (20 atoms, 54 k-points, light settings) to 63 s (40 atoms, 96 k-points) on 16 vCPUs (AMD EPYC), summing to 8.3 min.", "r²SCAN+U search for the lowest filling of the orbitals, 6 runs (20 atoms, 18 k-points, spin-polarised, light settings): 28 s to 14 min each on 4 vCPUs, summing to 18 min.", "r²SCAN+U relaxation (20 atoms, 90 k-points, spin-polarised, 9 steps): 2.0 min on 4 vCPUs (AMD EPYC 9R45).", "r²SCAN+U relaxation, 2 runs (spin-polarised, 4 steps): 45 s (20 atoms, 192 k-points) and 65 s (40 atoms, 3×3×3 k-mesh) on 16 vCPUs (AMD EPYC).", "r²SCAN+U single point with band energies, 3 runs (20 atoms, 192 k-points, spin-polarised): from 30 s (bands at 7 k-points) to 2.5 min (bands at 74 k-points) on 4 vCPUs, summing to 4.3 min.", "The learned potential PET-OMat, first guess at the structure, which DFT may not use (20 atoms): 9 s on 4 vCPUs (Intel Xeon).", "r²SCAN+U single point, 9 runs (20 atoms): from 16 s (24 k-points, spin-polarised, light settings) to 31 s (48 k-points, spin-polarised) on 4 vCPUs (AMD EPYC), summing to 3.6 min.", "r²SCAN+U single point, 22 runs (spin-polarised): from 9 s (20 atoms, 210 k-points, light settings) to 33 min (80 atoms, 5×5×5 k-mesh) on 16 vCPUs, summing to 43 min.", "r²SCAN+U relaxation, 10 runs (spin-polarised): from 34 s (20 atoms, 200 k-points, 6 steps) to 21 min (80 atoms, 60 k-points, 7 steps) on 16 vCPUs (AMD EPYC), summing to 28 min.", "r²SCAN+U single point with band energies, 9 runs (spin-polarised): from 31 s (20 atoms, 420 k-points, bands at 30 k-points) to 36 min (80 atoms, 5×5×5 k-mesh, bands at 64 k-points) on 16 vCPUs (AMD EPYC), summing to 1.9 h.", "The learned potential PET-OMat, relaxations of the shaken end members, with the choice of their supercell (80 atoms): 42 s on 4 vCPUs (AMD EPYC).", "icet and the learned potential PET-OMat, search for a special quasirandom structure, and its relaxation to start DFT from (80 atoms): 4.5 min on 4 vCPUs (AMD EPYC).", "r²SCAN+U relaxation, unconverged (80 atoms, 60 k-points, spin-polarised, 6 steps): 37 min on 16 vCPUs (AMD EPYC).", "HSE06 single point with band energies, with its SCF unconverged (80 atoms, 8 k-points, bands at 3 k-points, spin-polarised): 16 min on 32 vCPUs (AMD EPYC).", "HSE06 single point with band energies (80 atoms, 8 k-points, bands at 3 k-points, spin-polarised): 60 min on 32 vCPUs (Intel Xeon).", "Together these used 105 vCPU-hours.", "Its runs, timed or not, include those on its pure end members."]}}